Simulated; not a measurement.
{"formula": "ScRu", "space_group": "Pm-3m", "property": "relaxed structure and ground state", "method": {"name": "MS2", "program": "VASP 6.6.1", "in_general": "The crystal is relaxed with density functional theory in VASP, a plane-wave PAW code, using MS2, a meta-GGA functional, with spin. DFT starts from a learned potential's guess (PET-MAD or PET-OMat) where that lies near the starting structure, and from the starting structure too where the guess goes far. A few collinear magnetic orders are tried wherever a moment survives, and the relaxation keeps the starting symmetry unless such an order lowers it. All this is at 0 K, for perfectly ordered crystals, without zero-point energy, spin–orbit coupling, a Hubbard U or long-range dispersion forces. VASP gives the energies, forces and stresses, and our own optimiser moves the atoms and the cell, with the stress corrected for the finite cutoff. In our tests, runs on one structure settled in states up to 0.17 eV per atom apart, and volumes were up to 8% too small."}, "values": {"volume_Å3_per_atom": 16.26, "density_g_per_cm3": 7.46, "formation_energy_eV_per_atom": -0.511, "band_gap_eV": 0.0, "magnetic_order": "none"}, "structure": {"cell": {"a": 3.192}, "sites": [["Sc", "1a", 0, 0, 0], ["Ru", "1b", 0.5, 0.5, 0.5]], "relaxed_in": "MS2", "starting_structure": "a measured one from the Crystallography Open Database", "before_relaxation": {"space_group": "Pm-3m", "cell": {"a": 3.203}, "sites": [["Sc", "1a", 0, 0, 0], ["Ru", "1b", 0.5, 0.5, 0.5]]}}, "measured": ["Measured at an unlisted temperature: a = 3.203 Å (Transactions of the Metallurgical Society of AIME 224, 1082, 1962; COD 1523180). The relaxed volume is 1.0% smaller."], "notes_on_the_results": {"notes": ["Relaxed ScRu: space group Pm-3m, 2 atoms in the primitive cell, 16.26 Å³ per atom, 7.46 g/cm³", "Neighbours: Sc has 8 Ru at 2.76 Å and 6 Sc at 3.19 Å. Ru has 8 Sc at 2.76 Å and 6 Ru at 3.19 Å.", "Formation energy: −0.511 eV per atom, from hcp Sc (space group P6_3/mmc, ferromagnetic in MS2, unlike the real metal) and hcp Ru (space group P6_3/mmc).", "Magnetism: no moments. No lower state came from starting with parallel spins.", "Band gap (MS2): none, so it is a metal. The density of states at the Fermi level, averaged over about 0.1 eV, is 0.69 per eV per atom."]}, "run_times": {"this_calculation": ["VASP, MS2 single point, 3 runs (2 atoms, light settings): from 22 s (128 k-points, spin-polarised) to 39 s (1,372 k-points, spin-polarised) on 4 vCPUs (AMD EPYC), summing to 86 s.", "The learned potential PET-OMat, finite-difference Hessian to precondition DFT's relaxation, 2 runs (2 atoms): 11 to 12 s each on 4 vCPUs (AMD EPYC).", "VASP, MS2 relaxation, 2 runs (2 atoms, 3 steps): 81 s (1,458 k-points) and 83 s (3,456 k-points) on 4 vCPUs (AMD EPYC).", "VASP, MS2 single point with band energies (2 atoms, 1,372 k-points, bands at 140 k-points): 49 s on 4 vCPUs (AMD EPYC).", "Together these used 21 vCPU-minutes."]}}